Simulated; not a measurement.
{"pair": "Rh–Pt", "atomic_numbers": [45, 78], "series": ["Short-range repulsion between Rh and another atom", "Short-range repulsion between Pt and another atom"], "about": "The energy of two neutral atoms as they're pushed together, over that of the separate atoms in the same method. It sets how an ion scatters and slows in plasma etching, sputtering and implantation. Each value is that of the lowest electronic state found with the nuclei at rest. A real collision can be too fast to stay in that state, and can eject electrons, and in a solid the neighbours change the last few eV.", "method": "All-electron calculations in PySCF, spin-unrestricted, with scalar relativity (spin-free X2C), Gaussian nuclei, density fitting and no spin–orbit coupling. The basis is Dyall's uncontracted all-electron triple-zeta one, to which we added even-tempered diffuse functions, and d and f functions in its gaps. It has no counterpoise correction. Of the functionals, r²SCAN is the main one, and only ωB97M-V has a term for dispersion.", "search": "At each distance r²SCAN searched the spins and the numbers of filled σ, π, δ and φ orbitals, in the like double-zeta basis, with real orbitals and the symmetry C2v. It moved one electron at a time, tried the neighbouring distances' configurations and orbitals, and tried opposite spins on the two atoms. The other methods ranked up to twelve of its configurations within 2 eV of its lowest, in that basis. Its own lowest few and each of theirs were then run in the triple-zeta basis, where each method gives its lowest. They all start from r²SCAN's orbitals, so they can miss a state that it puts higher or lacks, as where Hartree–Fock would part the two spins further, or slide into another of the same symmetry. No solution's stability was tested, so one may be a saddle point, and too high. For each free atom, up to eight within 2 eV were run in every method. A d-block atom was also run from every high-spin filling of its s and d orbitals, and of their hybrids. Under about 100 eV, Hartree–Fock then made a like search of its own for the pair, and gives the lower of its two results. MP2 and CCSD(T) weren't run on that search's states.", "correlated_methods": "CCSD(T) is unrestricted MP2 in the triple-zeta basis, plus the difference between CCSD(T) and MP2 in the double-zeta one, without its highest empty orbitals. For the pair it's the lowest over the configurations that are lowest in r²SCAN, ωB97M-V or MP2. A run with an amplitude over 0.6 has broken down, and isn't counted, for the pair or for an atom. CCSD(T) also needs the same Hartree–Fock determinant in both bases. So under 100 eV it isn't given where a jump in the difference between their MP2 correlation energies suggests otherwise, as at about 0.2% of points. MP2 and CCSD(T) correlate the outer 19 of the 123 electrons, and are given only at distances where a gap still lies between those and the rest. In MP2 tests of four heavy pairs that freeze shallow shells, that raised the repulsion by up to 4% at 20 to 110 eV, and by up to 16% at a few eV.", "formulas": "ZBL, Kr–C and Molière aren't calculations of this pair. They're the general screened Coulomb formulas that simulators of sputtering and implantation use, with the last two on Firsov's screening length, as in SDTrimSP's manual (Mutzke et al., report IPP 2019-02).", "numerical_checks": "A sample of 89 pairs was searched again, about twice as widely. Atoms with open d shells are the hardest to search, and there is one such atom in 39 of those pairs, and two in 14. Of the sample's 1845 distances, the second search was over 0.05 eV lower at 5 (at worst by 0.08 eV, for Mg–La at 2.2 Å, or 4% of its energy of 2.11 eV), and the first at 4 (at worst by 0.12 eV, for Br–Zr at 2 Å, or 7.1% of its energy of -1.67 eV). At 24 test geometries of 12 pairs, a much finer grid, exact integrals on the same density, and dropping fewer nearly dependent functions each moved r²SCAN's repulsion by at most 0.004 eV, and at most 0.7%.", "lab_check": "This sort of pair hasn't been checked against measurements, which we have only for pairs of noble gases. Pairs of noble gases missed our check against 26 curves of 14 pairs, which were fitted to the scattering of fast beams between 1954 and 1974, and mostly come from one review (Leonas, Sov. Phys. Usp. 15, 266 (1973)). At the middles of those curves, from 0.4 to 78 eV, r²SCAN's closest approach is off by a mean 5.4% (the mark was 5%, the signed mean is +3.7% and the worst 13%), CCSD(T)'s by 5.4% and the ZBL formula's by 9.7%. In its changes between pairs, of a mean 0.61 Å, r²SCAN is off by 21% (the mark was a third), with the right sign in 219 of the 222 over 0.1 Å.", "doubts": ["All the methods lack spin–orbit coupling, which is strong in Pt. In rough tests of six pairs with W, Pt, Pb or Bi (smeared r²SCAN without spin, in the double-zeta basis), it raised the repulsion by 8 to 48% at 2 to 5 eV, and moved it by up to 5% near 35 eV, and by at most 0.6% over 200 eV. So the last few eV are probably too low, and the free atom's spin needn't be the real one's."], "free_atoms_in_r²SCAN": {"Rh": {"spin": 3, "highest_filled_level_eV": -4.94, "spin_in_other_methods": {"LDA": 1}}, "Pt": {"spin": 2, "highest_filled_level_eV": -5.54}}, "energies_eV": [{"distance_Å": 0.4, "r²SCAN": 7894.1, "LDA": 7872.7, "PBE0": 7888.9, "ωB97M-V": 7893.6, "Hartree–Fock": 7904.4, "MP2": 7901.4, "CCSD(T)": 7901.9, "ZBL": 8593.4, "Kr–C": 7531.5, "Molière": 9091.1}, {"distance_Å": 0.45, "r²SCAN": 5474.7, "LDA": 5458.4, "PBE0": 5471.0, "ωB97M-V": 5474.5, "Hartree–Fock": 5481.2, "ZBL": 6060.2, "Kr–C": 5246.9, "Molière": 6581.7}, {"distance_Å": 0.5, "r²SCAN": 3894.6, "LDA": 3881.1, "PBE0": 3891.7, "ωB97M-V": 3894.3, "Hartree–Fock": 3899.8, "ZBL": 4371.9, "Kr–C": 3738.1, "Molière": 4837.1}, {"distance_Å": 0.6, "r²SCAN": 2124.4, "LDA": 2114.3, "PBE0": 2122.8, "ωB97M-V": 2124.8, "Hartree–Fock": 2129.5, "ZBL": 2398.5, "Kr–C": 2000.9, "Molière": 2697.9}, {"distance_Å": 0.7, "r²SCAN": 1220.2, "LDA": 1212.4, "PBE0": 1219.2, "ωB97M-V": 1220.7, "Hartree–Fock": 1225.2, "ZBL": 1387.3, "Kr–C": 1129.4, "Molière": 1550.7}, {"distance_Å": 0.8, "r²SCAN": 709.7, "LDA": 703.8, "PBE0": 709.0, "ωB97M-V": 710.2, "Hartree–Fock": 713.7, "ZBL": 834.7, "Kr–C": 662.0, "Molière": 910.5}, {"distance_Å": 0.9, "r²SCAN": 419.6, "LDA": 415.2, "PBE0": 419.2, "ωB97M-V": 420.1, "Hartree–Fock": 422.6, "ZBL": 518.3, "Kr–C": 398.7, "Molière": 543.1}, {"distance_Å": 1.0, "r²SCAN": 253.1, "LDA": 249.6, "PBE0": 253.0, "ωB97M-V": 253.6, "Hartree–Fock": 255.8, "MP2": 254.0, "CCSD(T)": 254.6, "ZBL": 330.6, "Kr–C": 244.9, "Molière": 328.1}, {"distance_Å": 1.1, "r²SCAN": 155.1, "LDA": 152.1, "PBE0": 155.1, "ωB97M-V": 155.6, "Hartree–Fock": 158.0, "MP2": 155.5, "CCSD(T)": 156.3, "ZBL": 215.8, "Kr–C": 152.6, "Molière": 200.2}, {"distance_Å": 1.2, "r²SCAN": 96.26, "LDA": 93.4, "PBE0": 96.38, "ωB97M-V": 96.77, "Hartree–Fock": 99.59, "MP2": 96.14, "CCSD(T)": 97.2, "ZBL": 143.9, "Kr–C": 96.22, "Molière": 123.1}, {"distance_Å": 1.3, "r²SCAN": 59.85, "LDA": 56.96, "PBE0": 60.22, "ωB97M-V": 60.55, "Hartree–Fock": 64.16, "MP2": 59.62, "CCSD(T)": 60.76, "ZBL": 97.77, "Kr–C": 61.19, "Molière": 76.29}, {"distance_Å": 1.4, "r²SCAN": 35.82, "LDA": 33.35, "PBE0": 36.37, "ωB97M-V": 36.87, "Hartree–Fock": 40.93, "MP2": 35.52, "CCSD(T)": 36.91, "ZBL": 67.59, "Kr–C": 39.19, "Molière": 47.54}, {"distance_Å": 1.5, "r²SCAN": 20.7, "LDA": 18.36, "PBE0": 21.35, "ωB97M-V": 21.84, "Hartree–Fock": 26.07, "MP2": 20.25, "CCSD(T)": 21.72, "ZBL": 47.47, "Kr–C": 25.25, "Molière": 29.78}, {"distance_Å": 1.6, "r²SCAN": 11.18, "LDA": 8.937, "PBE0": 11.9, "ωB97M-V": 12.38, "Hartree–Fock": 16.81, "MP2": 10.66, "CCSD(T)": 12.15, "ZBL": 33.8, "Kr–C": 16.35, "Molière": 18.74}, {"distance_Å": 1.8, "r²SCAN": 1.423, "LDA": -0.679, "PBE0": 2.081, "ωB97M-V": 2.451, "Hartree–Fock": 6.864, "MP2": 0.997, "CCSD(T)": 2.164, "ZBL": 17.77, "Kr–C": 6.934, "Molière": 7.503}, {"distance_Å": 2.0, "r²SCAN": -2.235, "LDA": -4.192, "PBE0": -1.644, "ωB97M-V": -1.334, "Hartree–Fock": 2.794, "MP2": -1.847, "CCSD(T)": -1.639, "ZBL": 9.705, "Kr–C": 2.98, "Molière": 3.042}, {"distance_Å": 2.2, "r²SCAN": -3.185, "LDA": -5.013, "PBE0": -2.586, "ωB97M-V": -2.281, "Hartree–Fock": 0.797, "MP2": -3.274, "CCSD(T)": -2.756, "ZBL": 5.457, "Kr–C": 1.294, "Molière": 1.246}], "closest_approach": {"about": "The turning point of a head-on collision with that energy in the centre-of-mass frame, by interpolating each method's energies.", "values": [{"energy_eV": 1, "distance_Å": {"r²SCAN": 1.815, "LDA": 1.747, "PBE0": 1.84, "ωB97M-V": 1.854, "Hartree–Fock": 2.168, "MP2": 1.8, "CCSD(T)": 1.843, "ZBL": 2.83, "Kr–C": 2.262, "Molière": 2.249}, "formulas'_errors_in_%_of_r²SCAN's_distance": {"ZBL": 55.9, "Kr–C": 24.6, "Molière": 23.9}, "of_the_methods_but_Hartree–Fock": {"spread_in_%_of_r²SCAN's_distance": 5.9, "against_ZBL": "all stop the atoms closer together"}}, {"energy_eV": 3, "distance_Å": {"r²SCAN": 1.751, "LDA": 1.699, "PBE0": 1.77, "ωB97M-V": 1.782, "Hartree–Fock": 1.986, "MP2": 1.734, "CCSD(T)": 1.773, "ZBL": 2.416, "Kr–C": 1.998, "Molière": 2.003}, "formulas'_errors_in_%_of_r²SCAN's_distance": {"ZBL": 38.0, "Kr–C": 14.1, "Molière": 14.4}, "of_the_methods_but_Hartree–Fock": {"spread_in_%_of_r²SCAN's_distance": 4.7, "against_ZBL": "all stop the atoms closer together"}}, {"energy_eV": 10, "distance_Å": {"r²SCAN": 1.616, "LDA": 1.586, "PBE0": 1.627, "ωB97M-V": 1.634, "Hartree–Fock": 1.716, "MP2": 1.609, "CCSD(T)": 1.63, "ZBL": 1.99, "Kr–C": 1.714, "Molière": 1.737}, "formulas'_errors_in_%_of_r²SCAN's_distance": {"ZBL": 23.1, "Kr–C": 6.1, "Molière": 7.5}, "of_the_methods_but_Hartree–Fock": {"spread_in_%_of_r²SCAN's_distance": 3.0, "against_ZBL": "all stop the atoms closer together"}}, {"energy_eV": 30, "distance_Å": {"r²SCAN": 1.433, "LDA": 1.419, "PBE0": 1.437, "ωB97M-V": 1.44, "Hartree–Fock": 1.469, "MP2": 1.431, "CCSD(T)": 1.44, "ZBL": 1.636, "Kr–C": 1.461, "Molière": 1.498}, "formulas'_errors_in_%_of_r²SCAN's_distance": {"ZBL": 14.2, "Kr–C": 1.9, "Molière": 4.5}, "of_the_methods_but_Hartree–Fock": {"spread_in_%_of_r²SCAN's_distance": 1.5, "against_ZBL": "all stop the atoms closer together"}}, {"energy_eV": 100, "distance_Å": {"r²SCAN": 1.192, "LDA": 1.186, "PBE0": 1.192, "ωB97M-V": 1.193, "Hartree–Fock": 1.199, "MP2": 1.192, "CCSD(T)": 1.194, "ZBL": 1.294, "Kr–C": 1.192, "Molière": 1.243}, "formulas'_errors_in_%_of_r²SCAN's_distance": {"ZBL": 8.6, "Kr–C": 0.0, "Molière": 4.3}, "of_the_methods_but_Hartree–Fock": {"spread_in_%_of_r²SCAN's_distance": 0.7, "against_ZBL": "all stop the atoms closer together"}}, {"energy_eV": 300, "distance_Å": {"r²SCAN": 0.966, "LDA": 0.964, "PBE0": 0.966, "ωB97M-V": 0.966, "Hartree–Fock": 0.968, "ZBL": 1.022, "Kr–C": 0.958, "Molière": 1.018}, "formulas'_errors_in_%_of_r²SCAN's_distance": {"ZBL": 5.8, "Kr–C": -0.8, "Molière": 5.4}, "of_the_methods_but_Hartree–Fock": {"spread_in_%_of_r²SCAN's_distance": 0.3, "against_ZBL": "all stop the atoms closer together"}}, {"energy_eV": 1000, "distance_Å": {"r²SCAN": 0.736, "LDA": 0.735, "PBE0": 0.736, "ωB97M-V": 0.737, "Hartree–Fock": 0.737, "ZBL": 0.764, "Kr–C": 0.722, "Molière": 0.782}, "formulas'_errors_in_%_of_r²SCAN's_distance": {"ZBL": 3.7, "Kr–C": -1.9, "Molière": 6.2}, "of_the_methods_but_Hartree–Fock": {"spread_in_%_of_r²SCAN's_distance": 0.2, "against_ZBL": "all stop the atoms closer together"}}, {"energy_eV": 3000, "distance_Å": {"r²SCAN": 0.541, "LDA": 0.541, "PBE0": 0.541, "ωB97M-V": 0.541, "Hartree–Fock": 0.542, "ZBL": 0.562, "Kr–C": 0.534, "Molière": 0.581}, "formulas'_errors_in_%_of_r²SCAN's_distance": {"ZBL": 3.7, "Kr–C": -1.4, "Molière": 7.4}, "of_the_methods_but_Hartree–Fock": {"spread_in_%_of_r²SCAN's_distance": 0.1, "against_ZBL": "all stop the atoms closer together"}}]}, "momentum_transfer_cross_section": {"about": "The classical scattering integral of 1 − cos θ over the impact area, at that energy in the centre-of-mass frame, by our own quadrature. A calculated curve counts only where it's positive, so the pair's attraction is left out. The nuclear stopping is the energy that the moving atom loses to one at rest, integrated over the impact area, and so is that area times half its loss in a head-on collision. It's for the elements' mean masses, and leaves out electronic stopping.", "values": [{"energy_eV": 100, "area_Å²": {"r²SCAN": 5.07, "LDA": 5.01, "PBE0": 5.07, "ωB97M-V": 5.08, "MP2": 5.06, "CCSD(T)": 5.09, "ZBL": 6.04, "Kr–C": 5.04, "Molière": 5.42}, "formulas'_errors_in_%_of_r²SCAN's_area": {"ZBL": 19.2, "Kr–C": -0.6, "Molière": 6.9}, "nuclear_stopping": {"Rh on Pt": {"energy_in_the_laboratory_eV": 153, "eV_Å²": {"r²SCAN": 350.0, "ZBL": 417.0}}, "Pt on Rh": {"energy_in_the_laboratory_eV": 290, "eV_Å²": {"r²SCAN": 663.0, "ZBL": 791.0}}}}, {"energy_eV": 300, "area_Å²": {"r²SCAN": 3.4, "LDA": 3.38, "PBE0": 3.39, "ωB97M-V": 3.4, "ZBL": 3.83, "Kr–C": 3.34, "Molière": 3.72}, "formulas'_errors_in_%_of_r²SCAN's_area": {"ZBL": 12.9, "Kr–C": -1.7, "Molière": 9.4}, "nuclear_stopping": {"Rh on Pt": {"energy_in_the_laboratory_eV": 458, "eV_Å²": {"r²SCAN": 704.0, "ZBL": 794.0}}, "Pt on Rh": {"energy_in_the_laboratory_eV": 869, "eV_Å²": {"r²SCAN": 1330.0, "ZBL": 1510.0}}}}, {"energy_eV": 1000, "area_Å²": {"r²SCAN": 2.03, "LDA": 2.02, "PBE0": 2.03, "ωB97M-V": 2.03, "ZBL": 2.2, "Kr–C": 1.96, "Molière": 2.27}, "formulas'_errors_in_%_of_r²SCAN's_area": {"ZBL": 8.4, "Kr–C": -3.3, "Molière": 12.0}, "nuclear_stopping": {"Rh on Pt": {"energy_in_the_laboratory_eV": 1527, "eV_Å²": {"r²SCAN": 1400.0, "ZBL": 1520.0}}, "Pt on Rh": {"energy_in_the_laboratory_eV": 2896, "eV_Å²": {"r²SCAN": 2660.0, "ZBL": 2880.0}}}}, {"energy_eV": 3000, "area_Å²": {"r²SCAN": 1.15, "LDA": 1.15, "PBE0": 1.15, "ωB97M-V": 1.15, "ZBL": 1.23, "Kr–C": 1.11, "Molière": 1.32}, "formulas'_errors_in_%_of_r²SCAN's_area": {"ZBL": 6.9, "Kr–C": -3.6, "Molière": 14.3}, "nuclear_stopping": {"Rh on Pt": {"energy_in_the_laboratory_eV": 4582, "eV_Å²": {"r²SCAN": 2390.0, "ZBL": 2550.0}}, "Pt on Rh": {"energy_in_the_laboratory_eV": 8687, "eV_Å²": {"r²SCAN": 4530.0, "ZBL": 4840.0}}}}]}, "electronic_states": {"about": "In r²SCAN. The screening is the energy as a share of the bare nuclei's repulsion. The spin is the excess of electrons with one spin over those with the other, or 2S. Where S² is well over S(S + 1), the determinant mixes several spin states, and its spin needn't be the true ground state's. Other methods' spins are given where their lowest configuration's differs. A dipole is positive if the second atom's end is. The next configuration's energy is over the lowest's, and is given only where one that was run lies within 1 eV. It has to differ in its numbers of σ, π, δ or φ electrons, or of doubly filled orbitals.", "values": [{"distance_Å": 0.4, "screening": 0.0625, "electrons": "43 σ, 50 π, 24 δ, 6 φ", "spin": 5, "S²": 8.76, "highest_filled_level_eV": -4.42, "dipole_D": -0.46, "next_configuration_eV": 0.55, "starts_tried": 23}, {"distance_Å": 0.45, "screening": 0.0487, "electrons": "43 σ, 51 π, 24 δ, 5 φ", "spin": 3, "S²": 4.02, "highest_filled_level_eV": -3.89, "dipole_D": -0.31, "next_configuration_eV": 0.27, "starts_tried": 16}, {"distance_Å": 0.5, "screening": 0.0385, "electrons": "43 σ, 52 π, 24 δ, 4 φ", "spin": 1, "S²": 0.75, "highest_filled_level_eV": -4.7, "dipole_D": -2.72, "next_configuration_eV": 0.59, "starts_tried": 11}, {"distance_Å": 0.6, "screening": 0.0252, "electrons": "44 σ, 51 π, 24 δ, 4 φ", "spin": 3, "S²": 3.76, "highest_filled_level_eV": -4.68, "dipole_D": 1.08, "spin_in_other_methods": {"LDA": 1, "PBE0": 1, "ωB97M-V": 1}, "next_configuration_eV": 0.03, "starts_tried": 19}, {"distance_Å": 0.7, "screening": 0.0169, "electrons": "45 σ, 50 π, 24 δ, 4 φ", "spin": 3, "S²": 3.76, "highest_filled_level_eV": -4.91, "dipole_D": -1.89, "spin_in_other_methods": {"LDA": 1}, "next_configuration_eV": 0.22, "starts_tried": 20}, {"distance_Å": 0.8, "screening": 0.0112, "electrons": "45 σ, 50 π, 24 δ, 4 φ", "spin": 3, "S²": 3.76, "highest_filled_level_eV": -4.92, "dipole_D": -1.24, "next_configuration_eV": 0.65, "starts_tried": 22}, {"distance_Å": 0.9, "screening": 0.00747, "electrons": "45 σ, 50 π, 24 δ, 4 φ", "spin": 3, "S²": 3.76, "highest_filled_level_eV": -5.05, "dipole_D": -1.01, "starts_tried": 17}, {"distance_Å": 1.0, "screening": 0.00501, "electrons": "45 σ, 50 π, 24 δ, 4 φ", "spin": 3, "S²": 3.76, "highest_filled_level_eV": -5.25, "dipole_D": -0.8, "starts_tried": 14}, {"distance_Å": 1.1, "screening": 0.00338, "electrons": "45 σ, 50 π, 24 δ, 4 φ", "spin": 3, "S²": 3.76, "highest_filled_level_eV": -5.19, "dipole_D": -0.54, "next_configuration_eV": 0.93, "starts_tried": 14}, {"distance_Å": 1.2, "screening": 0.00229, "electrons": "45 σ, 50 π, 24 δ, 4 φ", "spin": 3, "S²": 3.76, "highest_filled_level_eV": -4.88, "dipole_D": -0.34, "next_configuration_eV": 0.45, "starts_tried": 37}, {"distance_Å": 1.3, "screening": 0.00154, "electrons": "45 σ, 50 π, 24 δ, 4 φ", "spin": 3, "S²": 3.76, "highest_filled_level_eV": -3.59, "dipole_D": -1.03, "spin_in_other_methods": {"LDA": 1, "ωB97M-V": 1, "MP2": 1, "CCSD(T)": 1}, "next_configuration_eV": 0.17, "starts_tried": 42}, {"distance_Å": 1.4, "screening": 0.000992, "electrons": "45 σ, 50 π, 24 δ, 4 φ", "spin": 3, "S²": 3.76, "highest_filled_level_eV": -4.05, "dipole_D": 0.03, "next_configuration_eV": 0.82, "starts_tried": 36}, {"distance_Å": 1.5, "screening": 0.000614, "electrons": "45 σ, 50 π, 24 δ, 4 φ", "spin": 3, "S²": 3.77, "highest_filled_level_eV": -4.42, "dipole_D": 0.2, "starts_tried": 37}, {"distance_Å": 1.6, "screening": 0.000354, "electrons": "45 σ, 50 π, 24 δ, 4 φ", "spin": 3, "S²": 3.77, "highest_filled_level_eV": -4.4, "dipole_D": 0.08, "next_configuration_eV": 0.94, "starts_tried": 35}, {"distance_Å": 1.8, "screening": 5.07e-05, "electrons": "45 σ, 50 π, 24 δ, 4 φ", "spin": 3, "S²": 3.77, "highest_filled_level_eV": -4.47, "dipole_D": -0.92, "next_configuration_eV": 0.57, "starts_tried": 42}, {"distance_Å": 2.0, "screening": -8.84e-05, "electrons": "45 σ, 50 π, 24 δ, 4 φ", "spin": 3, "S²": 3.77, "highest_filled_level_eV": -4.57, "dipole_D": -1.83, "spin_in_other_methods": {"MP2": 1}, "next_configuration_eV": 0.48, "starts_tried": 46}, {"distance_Å": 2.2, "screening": -0.000139, "electrons": "45 σ, 50 π, 24 δ, 4 φ", "spin": 3, "S²": 3.77, "highest_filled_level_eV": -4.67, "dipole_D": -2.27, "next_configuration_eV": 0.21, "starts_tried": 42}]}, "convergence_with_the_basis": [{"distance_Å": 0.5, "r²SCAN_eV": {"double_zeta": 3929.1, "triple_zeta": 3894.6, "quadruple_zeta": 3886.2}, "triple_over_quadruple_in_%": 0.2}, {"distance_Å": 1.0, "r²SCAN_eV": {"double_zeta": 257.9, "triple_zeta": 253.1, "quadruple_zeta": 250.7}, "triple_over_quadruple_in_%": 1.0}, {"distance_Å": 1.4, "r²SCAN_eV": {"double_zeta": 37.03, "triple_zeta": 35.82, "quadruple_zeta": 35.61}, "triple_over_quadruple_in_%": 0.6}, {"distance_Å": 1.8, "r²SCAN_eV": {"double_zeta": 1.621, "triple_zeta": 1.423, "quadruple_zeta": 1.406}, "triple_over_quadruple_in_%": 1.2}], "against_VASP": {"about": "How close VASP's PAW files can come. These are other runs than those above: r²SCAN without spin and with Fermi smearing of 0.3 eV, for the pair and its atoms, so that both codes treat spin and occupations alike. The values are free energies. VASP had its PBE-made files, a cubic box of 11 Å and the stated cutoff. Its error is against PySCF with all electrons, and includes those of its frozen cores, its overlapping spheres, its cutoff and its box, and that of PySCF's basis. The box's reached 3.5% in tests with Cs, at 3 eV. VASP's error is given as a percentage only where the all-electron repulsion is over 3 eV. A null is a run that didn't converge or finish, as VASP's may not where its spheres overlap far.", "values": [{"distance_Å": 1.1, "all_electrons_eV": 155.4, "VASP_eV": {"Rh and Pt at 400 eV": 45.54, "Rh_pv and Pt_pv at 400 eV": 155.2, "Rh_sv_GW and Pt_sv_GW at 900 eV": 181.7}, "error_in_%": {"Rh and Pt at 400 eV": -70.7, "Rh_pv and Pt_pv at 400 eV": -0.2, "Rh_sv_GW and Pt_sv_GW at 900 eV": 16.9}}, {"distance_Å": 1.2, "all_electrons_eV": 96.21, "VASP_eV": {"Rh and Pt at 400 eV": 29.63, "Rh_pv and Pt_pv at 400 eV": 96.13, "Rh_sv_GW and Pt_sv_GW at 900 eV": 111.1}, "error_in_%": {"Rh and Pt at 400 eV": -69.2, "Rh_pv and Pt_pv at 400 eV": -0.1, "Rh_sv_GW and Pt_sv_GW at 900 eV": 15.5}}, {"distance_Å": 1.3, "all_electrons_eV": 59.39, "VASP_eV": {"Rh and Pt at 400 eV": 20.25, "Rh_pv and Pt_pv at 400 eV": 59.26, "Rh_sv_GW and Pt_sv_GW at 900 eV": 66.86}, "error_in_%": {"Rh and Pt at 400 eV": -65.9, "Rh_pv and Pt_pv at 400 eV": -0.2, "Rh_sv_GW and Pt_sv_GW at 900 eV": 12.6}}, {"distance_Å": 1.4, "all_electrons_eV": 35.89, "VASP_eV": {"Rh and Pt at 400 eV": 14.03, "Rh_pv and Pt_pv at 400 eV": 36.15, "Rh_sv_GW and Pt_sv_GW at 900 eV": 39.21}, "error_in_%": {"Rh and Pt at 400 eV": -60.9, "Rh_pv and Pt_pv at 400 eV": 0.7, "Rh_sv_GW and Pt_sv_GW at 900 eV": 9.2}}, {"distance_Å": 1.5, "all_electrons_eV": 20.87, "VASP_eV": {"Rh and Pt at 400 eV": 9.404, "Rh_pv and Pt_pv at 400 eV": 21.47, "Rh_sv_GW and Pt_sv_GW at 900 eV": 22.19}, "error_in_%": {"Rh and Pt at 400 eV": -54.9, "Rh_pv and Pt_pv at 400 eV": 2.9, "Rh_sv_GW and Pt_sv_GW at 900 eV": 6.3}}, {"distance_Å": 1.6, "all_electrons_eV": 11.28, "VASP_eV": {"Rh and Pt at 400 eV": 5.72, "Rh_pv and Pt_pv at 400 eV": 11.95, "Rh_sv_GW and Pt_sv_GW at 900 eV": 11.79}, "error_in_%": {"Rh and Pt at 400 eV": -49.3, "Rh_pv and Pt_pv at 400 eV": 5.9, "Rh_sv_GW and Pt_sv_GW at 900 eV": 4.5}}, {"distance_Å": 1.8, "all_electrons_eV": 1.361, "VASP_eV": {"Rh and Pt at 400 eV": 0.313, "Rh_pv and Pt_pv at 400 eV": 1.677, "Rh_sv_GW and Pt_sv_GW at 900 eV": 1.464}}, {"distance_Å": 2.0, "all_electrons_eV": -2.332, "VASP_eV": {"Rh and Pt at 400 eV": -2.517, "Rh_pv and Pt_pv at 400 eV": -2.249, "Rh_sv_GW and Pt_sv_GW at 900 eV": -2.295}}, {"distance_Å": 2.2, "all_electrons_eV": -3.361, "VASP_eV": {"Rh and Pt at 400 eV": -3.396, "Rh_pv and Pt_pv at 400 eV": -3.341, "Rh_sv_GW and Pt_sv_GW at 900 eV": -3.337}}, {"distance_Å": 2.4, "all_electrons_eV": -3.318, "VASP_eV": {"Rh and Pt at 400 eV": -3.333, "Rh_pv and Pt_pv at 400 eV": -3.311, "Rh_sv_GW and Pt_sv_GW at 900 eV": -3.296}}]}, "run_times": ["a free atom's levels in PySCF, in r²SCAN and then Hartree–Fock, to choose its frozen core, 2 runs (1 atoms): 10 to 23 s each on 16 vCPUs (AMD EPYC).", "all-electron runs of a free atom in PySCF: a search of its configurations in r²SCAN, and then LDA, PBE0, ωB97M-V, Hartree–Fock, MP2 and CCSD(T), 2 runs (1 atoms): 109 to 421 s each on 16 vCPUs (AMD EPYC).", "all-electron runs of the pair at each distance in PySCF: a search of its configurations in r²SCAN, and then LDA, PBE0, ωB97M-V, Hartree–Fock, MP2 and CCSD(T) (2 atoms): 13,819 s on 32 vCPUs (AMD EPYC).", "a search of the pair's configurations, in all-electron Hartree–Fock in PySCF (2 atoms): 7,024 s on 32 vCPUs (AMD EPYC).", "all-electron runs of a free atom in PySCF, from each high-spin filling of its s and d orbitals: r²SCAN, LDA, PBE0, ωB97M-V, Hartree–Fock, MP2 and CCSD(T), 2 runs (1 atoms): 212 to 360 s each on 16 vCPUs (AMD EPYC, Intel Xeon).", "all-electron r²SCAN single points without spin in PySCF, of the pair and its atoms (2 atoms): 378 s on 16 vCPUs (AMD EPYC)."]}